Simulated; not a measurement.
{"material": "amorphous SiO₂/largely crystalline HfO₂ with an oxide layer of 50% In and 50% Li, at 3.6×10¹⁴ cations/cm²", "family": "thinner and thicker dipole layers between amorphous silica and largely crystalline hafnia", "design": {"dopant": "Li", "codopant": "In", "share": 50, "cations": 4}, "added_cations_1e14_per_cm2": {"In": 1.81, "Li": 1.81}, "method": "Learned potentials made this structure. NEP89 quenched the two films, and PET-MAD relaxed them, and then, with every mass set to 25 u, melted the middle of the stack at 5000 K, held it at 3200 K for 4.5 ps, cooled it to 1400 K in 9 ps and then to 100 K, and relaxed it. r²SCAN at 500 eV (PAW, Γ point, dipole correction) then relaxed it for up to 12 steps, towards 0.12 eV/Å. Atoms tagged 0 stayed where the potentials put them, and those tagged 2 moved as one body. The undoped stacks' and crystalline oxides' values were calculated beforehand in the DFT code, with the same PAW files. A threshold shift is the vacuum step of a blank, which is the same stack with a layer of HfO₂, less this stack's. The blank's layer has as many cations as this one. What HSE06 adds to the blank is taken from a blank with eight. No cell was tested for whether bonds still join the silica to the hafnia.", "check_against_measurements": "At this dose the method failed its check. With La, Al and Y, mean shifts from the blank were 0.165 V off, where predicting no shift gives 0.166, though the three came out in the measured order. From the stack with no layer, which wasn't the check's zero, they were 0.05 V off. The measured values were interpolated or scaled from other doses, and the other elements and quantities are unchecked at this one. No measured shift was compared for In. No measured shift was compared for Li.", "limits": "There is no silicon channel, gate metal or fixed charge, and the layer was put at the interface by hand. The potentials have no explicit long-range electrostatics. PET-MAD's energies favour large dipoles more than r²SCAN's do, so it probably exaggerates differences between layers. The slab's free faces can set its gap. The melt's height is fixed by an assumed volume for each oxide, which the added thickness mostly repeats.", "note": "This is one small glass. Its step scatters from glass to glass by 0.6 to 1.2 V, depending on the layer, so only the mean of many is a prediction. A state's shares are as the DFT code divides it among the atoms, and another division would give other shares.", "zero_of_the_shifts": "The blank only adds HfO₂ to HfO₂, which should shift nothing, yet its vacuum step lies 0.21 ± 0.05 V from that of the stack with no layer, for an unknown cause. So the zero of these shifts is unsure by about that much, and those from the blank were mostly more negative than the measured ones.", "threshold_shift_of_all_cells_V": {"mean": -0.477, "standard_error": 0.083, "cells": 128, "mean_from_the_stack_with_no_layer": -0.264}, "r2SCAN": {"vacuum_step_hafnia_less_silica_eV": -1.469, "slab_gap_eV": 4.194, "highest_filled_state_shares": {"O": 0.95, "Si": 0.0, "Hf": 0.04, "In": 0.0, "Li": 0.0}, "lowest_empty_state_shares": {"O": 0.53, "Si": 0.02, "Hf": 0.18, "In": 0.24, "Li": 0.02}, "threshold_shift_V": -0.383, "largest_force_left_eV_per_angstrom": 0.087, "dopants": {"In": {"effective_coordination_number": 4.48, "oxygen_bond_angstrom": 2.078, "share_of_its_oxygens_on_Si": 0.38, "share_of_its_oxygens_on_Hf": 0.62}, "Li": {"effective_coordination_number": 2.4, "oxygen_bond_angstrom": 1.974, "share_of_its_oxygens_on_Si": 0.6, "share_of_its_oxygens_on_Hf": 0.8}}, "Si_O_Si_bridges": 41, "oxygens_on_one_Si": 14, "O_O_bonds": 0}, "structure_from_the_learned_potentials": {"cell_angstrom": [10.5, 10.5, 27.0], "elements": "O O O O Si O Si O O O O O Si O O Si Si Si O Si Si O O O Si O Si O O Si O O O Si O O O O O Si Si O O Si O O O O O Si Si O O O O O O Si Si O Si O O O Si Si O O Si O O Si O O Hf Hf O O O O O O O O O Hf Hf O Hf O Hf Hf Hf Hf O O Hf O Hf O O O O O O O O Hf Hf O Hf Hf Hf O O O Hf O O O O O O Hf O Hf O O O O O O Hf Hf O O O Hf O O O O Hf Hf In O O O Li O In Li", "tags": "10110000110111101011100100001110110111110001000101110100000011100101001011211212112221121211122221221211121222221122222121121111121221211112221211111111", "positions_angstrom": [[7.966, 5.764, 10.101], [8.443, 6.073, 7.66], [1.886, 2.993, 12.951], [4.933, 9.374, 11.651], [9.724, 2.888, 8.141], [2.887, 0.908, 7.846], [4.263, 3.494, 6.814], [10.034, 6.24, 5.65], [0.725, 9.124, 10.052], [2.353, 9.656, 12.062], [4.219, 4.968, 6.147], [6.301, 5.453, 12.072], [3.423, 1.826, 9.127], [5.458, 6.698, 10.048], [1.269, 4.612, 11.111], [7.697, 0.242, 5.671], [1.43, 3.012, 11.401], [8.454, 5.959, 6.027], [6.539, 9.776, 9.568], [4.07, 5.3, 16.983], [6.829, 6.532, 10.985], [3.634, 6.554, 8.008], [2.22, 6.694, 5.844], [0.046, 2.2, 11.385], [1.938, 1.7, 6.759], [7.77, 4.581, 5.437], [6.352, 8.117, 5.931], [4.83, 7.526, 5.786], [5.012, 3.422, 12.826], [5.015, 9.84, 10.088], [8.357, 0.563, 11.365], [3.028, 2.708, 6.058], [8.902, 8.806, 8.841], [9.204, 5.726, 9.081], [8.655, 2.882, 6.954], [9.102, 1.956, 9.295], [10.443, 6.494, 9.864], [7.415, 7.847, 11.638], [2.43, 2.34, 10.31], [9.001, 1.931, 10.927], [7.491, 9.409, 8.314], [9.236, 10.458, 5.228], [0.541, 7.594, 7.745], [0.969, 8.88, 11.688], [6.641, 9.567, 5.199], [3.904, 3.24, 8.406], [10.012, 4.357, 8.776], [4.03, 8.777, 9.327], [6.643, 8.289, 7.514], [4.027, 7.157, 9.439], [4.822, 2.13, 13.78], [2.831, 6.483, 10.324], [7.672, 0.173, 7.305], [1.15, 7.246, 11.99], [0.144, 10.117, 7.512], [0.609, 8.67, 5.344], [5.844, 3.1, 6.643], [0.024, 8.908, 8.593], [0.727, 7.261, 6.144], [7.322, 1.73, 5.119], [1.276, 6.177, 10.757], [2.482, 5.085, 17.244], [8.104, 3.152, 11.521], [1.306, 0.767, 5.587], [0.179, 10.134, 5.882], [3.817, 9.804, 12.776], [0.671, 2.4, 7.56], [8.263, 4.987, 14.12], [3.73, 6.478, 6.411], [7.495, 7.1, 5.385], [4.514, 0.868, 9.836], [7.357, 3.101, 6.025], [2.067, 7.696, 16.261], [2.332, 2.155, 18.22], [7.4, 7.129, 21.453], [0.959, 3.546, 17.704], [7.343, 1.377, 17.263], [8.548, 1.88, 21.881], [6.459, 2.046, 14.216], [8.874, 3.631, 20.068], [10.32, 9.264, 12.728], [0.015, 8.866, 18.163], [3.298, 5.376, 21.878], [0.9, 3.627, 19.875], [0.861, 8.879, 21.834], [0.648, 0.339, 17.627], [8.121, 1.333, 15.347], [8.549, 8.878, 21.881], [6.528, 3.398, 17.637], [6.148, 3.632, 19.868], [3.766, 8.716, 16.151], [0.645, 2.857, 14.503], [8.696, 5.31, 16.004], [7.4, 3.63, 21.454], [3.304, 8.883, 21.877], [6.107, 8.881, 21.822], [4.74, 8.882, 20.348], [7.408, 5.264, 17.778], [9.991, 8.88, 20.359], [3.303, 1.88, 21.877], [7.42, 8.876, 17.737], [3.619, 3.63, 20.06], [4.255, 0.834, 13.012], [1.313, 1.902, 16.064], [7.943, 3.393, 16.188], [3.624, 7.13, 20.068], [0.142, 4.285, 15.787], [4.739, 1.882, 20.347], [7.403, 0.128, 21.454], [0.859, 1.881, 21.836], [9.991, 1.881, 20.36], [2.153, 3.628, 21.458], [6.142, 10.423, 17.831], [7.823, 9.934, 14.507], [8.872, 7.133, 20.063], [6.103, 5.381, 21.825], [2.153, 7.13, 21.458], [6.15, 7.128, 19.866], [0.902, 7.133, 19.874], [10.045, 7.07, 16.019], [3.623, 0.132, 20.061], [10.33, 5.33, 18.181], [3.785, 2.32, 14.989], [2.158, 0.129, 21.459], [4.843, 8.686, 18.107], [6.334, 7.043, 17.673], [9.415, 2.126, 14.109], [10.162, 2.022, 18.241], [5.019, 1.821, 18.193], [0.855, 5.384, 21.826], [4.6, 6.719, 16.274], [8.545, 5.382, 21.877], [4.737, 5.379, 20.35], [7.099, 3.862, 13.006], [6.107, 1.883, 21.821], [2.49, 10.213, 16.912], [4.885, 5.57, 18.361], [3.508, 1.501, 16.747], [7.44, 7.003, 15.961], [8.876, 0.13, 20.068], [0.902, 0.129, 19.878], [6.151, 0.129, 19.868], [0.805, 7.071, 17.641], [9.987, 5.383, 20.353], [8.273, 9.436, 12.508], [3.793, 8.954, 14.159], [9.667, 0.104, 16.268], [4.946, 3.998, 16.511], [4.536, 4.85, 11.765], [4.941, 0.002, 16.228], [8.701, 8.722, 16.04], [0.95, 7.538, 14.659]]}, "structure_after_r2SCAN": {"cell_angstrom": [10.5, 10.5, 27.0], "elements": "O O O O Si O Si O O O O O Si O O Si Si Si O Si Si O O O Si O Si O O Si O O O Si O O O O O Si Si O O Si O O O O O Si Si O O O O O O Si Si O Si O O O Si Si O O Si O O Si O O Hf Hf O O O O O O O O O Hf Hf O Hf O Hf Hf Hf Hf O O Hf O Hf O O O O O O O O Hf Hf O Hf Hf Hf O O O Hf O O O O O O Hf O Hf O O O O O O Hf Hf O O O Hf O O O O Hf Hf In O O O Li O In Li", "tags": "10110000110111101011100100001110110111110001000101110100000011100101001011211212112221121211122221221211121222221122222121121111121221211112221211111111", "positions_angstrom": [[7.901, 5.704, 10.074], [8.443, 6.073, 7.66], [1.918, 3.035, 12.847], [4.854, 9.341, 11.545], [9.724, 2.888, 8.141], [2.887, 0.908, 7.846], [4.263, 3.494, 6.814], [10.034, 6.24, 5.65], [0.682, 9.091, 10.066], [2.248, 9.665, 12.022], [4.219, 4.968, 6.147], [6.133, 5.392, 11.962], [3.412, 1.831, 9.109], [5.422, 6.774, 9.977], [1.504, 4.689, 10.968], [7.697, 0.242, 5.671], [1.446, 3.096, 11.31], [8.454, 5.959, 6.027], [6.566, 9.813, 9.581], [4.04, 5.038, 16.583], [6.741, 6.48, 10.929], [3.634, 6.554, 8.008], [2.22, 6.694, 5.844], [-0.054, 2.513, 11.399], [1.938, 1.7, 6.759], [7.77, 4.581, 5.437], [6.352, 8.117, 5.931], [4.83, 7.526, 5.786], [4.843, 3.329, 12.688], [5.014, 9.887, 10.019], [8.565, 0.507, 11.306], [3.028, 2.708, 6.058], [8.898, 8.798, 8.83], [9.167, 5.706, 9.087], [8.655, 2.882, 6.954], [9.157, 1.909, 9.264], [10.386, 6.487, 9.889], [7.359, 7.754, 11.626], [2.333, 2.274, 10.237], [8.984, 1.952, 10.877], [7.491, 9.409, 8.314], [9.236, 10.458, 5.228], [0.541, 7.594, 7.745], [0.884, 8.852, 11.701], [6.641, 9.567, 5.199], [3.904, 3.24, 8.406], [10.012, 4.357, 8.776], [4.071, 8.88, 9.151], [6.643, 8.289, 7.514], [4.013, 7.273, 9.377], [4.698, 2.073, 13.687], [2.753, 6.798, 10.283], [7.672, 0.173, 7.305], [1.081, 7.212, 12.032], [0.144, 10.117, 7.512], [0.609, 8.67, 5.344], [5.844, 3.1, 6.643], [0.024, 8.908, 8.593], [0.727, 7.261, 6.144], [7.322, 1.73, 5.119], [1.277, 6.255, 10.713], [2.53, 4.516, 16.781], [7.89, 3.043, 11.346], [1.306, 0.767, 5.587], [0.179, 10.134, 5.882], [3.738, 9.713, 12.683], [0.671, 2.4, 7.56], [8.141, 4.825, 13.934], [3.73, 6.478, 6.411], [7.495, 7.1, 5.385], [4.536, 0.928, 9.834], [7.357, 3.101, 6.025], [1.917, 7.397, 16.074], [2.035, 1.798, 18.0], [7.195, 6.975, 21.156], [0.827, 3.379, 17.401], [7.144, 1.238, 17.041], [8.343, 1.725, 21.583], [6.336, 1.993, 14.073], [8.669, 3.476, 19.77], [10.22, 9.169, 12.747], [-0.242, 8.751, 17.899], [3.093, 5.221, 21.581], [0.695, 3.472, 19.578], [0.656, 8.724, 21.536], [0.462, 0.217, 17.379], [8.017, 1.25, 15.168], [8.344, 8.723, 21.584], [6.426, 3.285, 17.399], [5.944, 3.477, 19.571], [3.565, 8.512, 15.935], [0.491, 2.782, 14.227], [8.573, 5.183, 15.801], [7.195, 3.475, 21.157], [3.099, 8.728, 21.58], [5.903, 8.726, 21.525], [4.535, 8.727, 20.05], [7.308, 5.164, 17.584], [9.787, 8.725, 20.061], [3.098, 1.725, 21.579], [7.194, 8.738, 17.443], [3.414, 3.475, 19.762], [4.144, 0.727, 13.003], [1.145, 1.799, 15.782], [7.955, 3.243, 16.075], [3.419, 6.976, 19.77], [0.029, 4.202, 15.503], [4.534, 1.727, 20.05], [7.198, -0.026, 21.157], [0.654, 1.726, 21.538], [9.786, 1.726, 20.062], [1.948, 3.474, 21.16], [5.932, 10.287, 17.539], [7.566, 9.872, 14.319], [8.667, 6.978, 19.765], [5.898, 5.226, 21.528], [1.948, 6.975, 21.161], [5.945, 6.974, 19.569], [0.697, 6.978, 19.576], [9.854, 6.983, 15.717], [3.418, -0.022, 19.763], [10.198, 5.188, 17.865], [3.68, 2.308, 14.903], [1.953, -0.026, 21.162], [4.635, 8.527, 17.838], [6.157, 6.867, 17.388], [9.264, 2.022, 13.88], [9.95, 1.896, 17.941], [4.79, 1.723, 17.888], [0.65, 5.229, 21.529], [4.448, 6.548, 15.994], [8.341, 5.228, 21.58], [4.532, 5.224, 20.052], [6.921, 3.768, 12.84], [5.902, 1.728, 21.524], [2.218, 9.989, 16.568], [4.722, 5.309, 18.042], [3.266, 1.287, 16.505], [7.272, 6.846, 15.706], [8.671, -0.025, 19.771], [0.697, -0.026, 19.581], [5.946, -0.026, 19.571], [0.531, 6.997, 17.366], [9.782, 5.228, 20.056], [8.176, 9.4, 12.384], [3.707, 8.725, 13.957], [9.495, -0.032, 15.999], [5.166, 3.992, 16.027], [4.336, 4.856, 11.855], [4.69, -0.168, 15.98], [8.484, 8.611, 15.754], [0.732, 7.346, 14.318]]}, "run_times": ["melt and quench of 2 cells with the learned potential PET-MAD, 64 runs (152 atoms): 3,425 to 6,943 s each on 4 vCPUs (AMD EPYC, Intel Xeon).", "r²SCAN relaxation, 128 runs (152 atoms): 103 to 882 s each on 16 vCPUs (AMD EPYC, Intel Xeon).", "HSE06 single point, 4 runs (152 atoms): 341 to 690 s each on 16 vCPUs (AMD EPYC, Intel Xeon)."]}